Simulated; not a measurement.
{"formula": "CaNiGe2O6", "space_group": "C2/c", "property": "effective masses", "method": {"name": "r²SCAN+U without spin–orbit coupling or phonons, as the bare bands' conductivity masses, averaged over each edge's carriers at 300 K", "program": "The DFT code and BoltzTraP2 26.3.1"}, "notes": ["A carrier's mass is the harmonic mean over directions.", "The distance to the next band is the least at one k-point, among the states within 0.1 eV of the edge.", "The moments are held in their order, which a real crystal may have lost at 300 K. Another order, even of nearly the same energy, can halve or double a heavy mass.", "Values are capped at 50 mₑ. A heavier mass is only rough, and the interpolation's noise can make it far too light.", "These masses can depend strongly on the U, and with the same U two codes differed by a quarter in one of our tests. Real carriers in such a crystal may hop as small polarons, which are left out.", "The remaining notes are on the crystal's structure and ground state.", "In our tests on oxides of divalent Mn or Ni, the gap in r²SCAN with a U was mostly too narrow, by up to 1.8 eV.", "r²SCAN+U can choose the wrong magnetic order, or give one to a crystal that really has none."], "caution": "Some of these results are doubtful; see the notes after them.", "structure": {"cell": {"a": 10.123, "b": 8.917, "c": 5.414, "beta": 105.36}, "sites": [["Ca", "4e", 0, 0.1973, 0.25], ["Ni", "4e", 0, 0.5877, 0.25], ["Ge", "8f", 0.2152, 0.0987, 0.7763], ["O", "8f", 0.108, 0.4098, 0.1328], ["O", "8f", 0.1371, 0.2645, 0.6587], ["O", "8f", 0.1402, 0.0299, 0.0183]], "relaxed_in": "r²SCAN+U (U = 2.4 eV on Ni)", "starting_structure": "a calculated one from the Materials Project"}, "values": {"electron_mass_mₑ": 0.39, "electron_masses_by_direction_mₑ": {"at 16° from c": 0.38, "at 16° from the normal to the bc plane": 0.39, "along b": 0.41}, "electron_density_of_states_mass_mₑ": 0.39, "effective_density_of_conduction_states_at_300_K_per_cm3": 6e+18, "distance_to_the_next_conduction_band_of_its_spin_eV": 1.1, "hole_mass_mₑ": 7.0, "hole_masses_by_direction_mₑ": {"along c": 2.7, "along b": 21, "normal to the bc plane": "over 50"}, "hole_density_of_states_mass_mₑ": 7.3, "effective_density_of_valence_states_at_300_K_per_cm3": 5e+20, "distance_to_the_next_valence_band_of_its_spin_eV": 0.0}, "ground_state": {"method": "r²SCAN+U", "program": "dft", "energy_above_hull_meV_per_atom": 6, "magnetic_order": "antiferromagnetic"}, "notes_on_the_results": {"notes": ["Holes: 2.71 mₑ along c, 21.2 along b and 96 normal to the bc plane, with a harmonic mean of 7.03. Their density-of-states mass, with all bands and valleys, is 7.30 mₑ. At the edge's own wavevector, the next band of its spin lies 0.20 eV lower. Among the states within 0.1 eV of the edge, that vertical distance falls to zero.", "The magnetic cell is twice as large as the crystal's primitive cell. That folds the bands, so the next band can be the same one, brought from another wavevector."], "on_the_method": {"known_error": "We have no test on magnets or on bands as narrow as its holes', whose masses depend strongly on the functional and the U, and whose real carriers often hop as small polarons."}}, "run_times": {"this_property": ["r²SCAN+U single point with band energies, 8 runs (40 atoms, 90 k-points, spin-polarised): from 52 s (bands at 38 k-points) to 4.7 min (bands at 196 k-points) on 16 vCPUs (AMD EPYC), summing to 17 min.", "BoltzTraP2, band interpolation and Boltzmann transport (40 atoms, 12 bands, 459 irreducible k-points): 18 s on 4 vCPUs (AMD EPYC).", "Together these used 4.5 vCPU-hours."]}}